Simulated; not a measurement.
{"step": "Ru(C2H5)Cp(CO)2* → Ru(cyclo[CCHCHCHCH])(C2H5)(CO)2* + H*", "covered_by": "C2H5*, 5 in the cell, or 3.1 a nm²", "abbreviations": {"Cp": "cyclopentadienyl, C5H5"}, "face": "Ru(0001)", "about": "Part of a network of reactions for the thermal atomic layer deposition of Ru on itself. The slab was cut from the crystal at rev-vdW-DF2's lattice (a = 2.711, c = 4.276 Å), and is 6.4 Å thick, with its lowest 50% of atoms held. In rev-vdW-DF2's tests of this slab with Cl, CO and an adatom, a finer k-mesh than the energies' moved an energy of adsorption by up to 0.01 eV (0.5%), a wider cell (where the site was the same) by 0.01 eV (0.6%), and more held layers by 0.07 eV (3.3%), where the percentages are of those energies' mean size.", "method": "Plane-wave PAW DFT in our DFT code. rev-vdW-DF2 made the structures and vibrations, from starts that learned potentials proposed, and r²SCAN+rVV10, optB88-vdW and RPBE are single points on those structures. optB88-vdW is close kin to rev-vdW-DF2, so their agreement shows little. RPBE has no dispersion, so it binds large fragments too weakly, to the slab and to each other. A star marks what is adsorbed. Energies are electronic, with no zero-point energy unless they say so. PET-MAD ran with D3 dispersion. The slab is Ru100, with its lowest 50 atoms held, in a cell of 1.59 nm² by 25 Å, with a dipole correction. Its k-mesh is 2×2 shifted for structures and 3×3 shifted for energies, which are extrapolated from a Gaussian smearing of 0.2 eV. Each energy had a search for lower electronic states. rev-vdW-DF2's also tested for a magnet, and the other methods have spin only where it found one. In a bond or a structure the slab's atoms are marked (s) and the layer's (l), and z is from the slab's highest atom under the layer alone. Atoms count as bonded within 1.22 times the sum of their covalent radii plus 0.1 Å, and hollows of different stacking aren't told apart. Wavenumbers are with the slab held still, so by the reduced mass the stretch of a bond to one of its atoms is too low, by up to about half where that atom is much the lighter. The layer is held still too, so the stretch of a heavy atom's bond to one of its light atoms can be several times too low. The layer's copies are spectators, and whatever the equation names is added to them. Every structure has that same count, which stay whole on the slab but are arranged anew, and its energy is taken against the layer alone, as its own search arranged it, which needn't be the lowest way. What is added can squeeze the spectators into the rest of a small cell, which can cost more than on a wide face at this coverage. Only a metal atom that is added, bare or in a complex, may bond to spectators, and not if one of its ligands is their like. Any other bond to one counts as another species, and so as another step. Whether such a layer would form, or last at a process's temperature, isn't tested here. Each reactant and product is at its lowest found, in a cell of its own with the whole layer. But Ru(C2H5)Cp(CO)2* was sought by landing the free molecule, so a lower form may lie behind a barrier. A path may pass through such a form, and the values still count from the given one.", "the_layer_alone_in_rev-vdW-DF2": {"copies_by_their_bonds": {"C to 3 Ru; H to 1 Ru (×2)": 4, "C to 2 Ru; H to 1 Ru": 1}}, "search": "The learned potential PET-MAD began 18 scans and 40 guesses with the bonds half made, tried tops in 64 further arrangements of the spectators, and refined the lowest. DFT tried 3 of its lowest paths, and a lower one may exist. Moves between sites, of the spectators too, are taken to be faster than the step.", "known_errors": ["Against 15 barriers of small molecules on Ru, Rh, Ir and NiAl, derived from measurements (three are those of functionals that match molecular beams, one of them RPBE), the mean absolute error was 0.41 eV (46% of the mean size) in rev-vdW-DF2, 0.50 (55%) in r²SCAN+rVV10, 0.35 (39%) in optB88-vdW and 0.16 (18%) in RPBE. On average rev-vdW-DF2 put the 7 from the gas 0.56 eV (77%) too low, the 5 splittings on the surface 0.29 eV (31%) too low and the 3 recombinations 0.28 eV (22%) too high. In rev-vdW-DF2, 29 differences between them of over 0.2 eV (0.87 on average) were 58% off, and 86% had the right sign. So rev-vdW-DF2 missed our pass mark (0.2 eV and 25%, with differences under 50% off and 85% right in sign). RPBE met it. Trends between faces are barely tested. No measured case had a halogen, a precursor or a large ligand, or was on Mo or a silicide.", "In all 26 whole reactions that were checked against tabulated enthalpies (of metal halides, carbonyls and RuO₄), all four methods put the way from the gaseous precursor to the film too far uphill, by a mean 1.6 to 1.9 eV a molecule (47% to 57% of the mean size). Their spread doesn't show this error, and how it's shared among the steps is unknown.", "That check is of clean faces. Among spectators only two values were checked, water's binding among O on Ru and CO's barrier to burning among O on Rh (with 0.44 of a layer, against the measured 0.5), and the mean absolute error was 0.18 eV (20% of the mean size) in rev-vdW-DF2, 0.33 (37%) in r²SCAN+rVV10, 0.18 (21%) in optB88-vdW and 0.27 (30%) in RPBE. These are too few for a pass.", "A lower arrangement may exist. A fragment that is no step's reactant has seldom had such a start.", "Of 161 random states and tops on covered faces, a search twice as long from another seed found one lower by over 0.1 eV for 29 (18%), by 1.12 eV at most, and only a higher one for 25. It found one for 1 of the 2 that had none.", "In 14 random cases with no spin in the narrower cells, VASP's r²SCAN+rVV10 gave the saddles' heights over their two ends within 0.008 eV of this program's on average (1.0% of their mean size), and 0.04 eV at worst."], "outcome": "The top is a saddle that was converged on DFT's forces, with a negative curvature along its mode. DFT relaxations from its two sides gave the structures before and after it. Those could stop at 0.05 eV/Å, so either may be a shelf and no true minimum.", "top_above_the_reactants_eV": {"covered": {"rev-vdW-DF2": 0.57, "r²SCAN+rVV10": 0.55, "optB88-vdW": 0.67, "RPBE": 0.94, "range": "0.39 eV, 57% of their mean size (0.12 eV without RPBE)"}, "clean": {"rev-vdW-DF2": 0.19, "r²SCAN+rVV10": 0.15, "optB88-vdW": 0.3, "RPBE": 0.49}}, "top_above_the_free_molecule_eV": {"covered": {"rev-vdW-DF2": -2.16, "r²SCAN+rVV10": -2.7, "optB88-vdW": -2.08, "RPBE": 1.13, "range": "3.83 eV, 190% of their mean size (0.62 eV without RPBE)", "signs": "differ, but only by RPBE's"}, "clean": {"rev-vdW-DF2": -2.62, "r²SCAN+rVV10": -3.17, "optB88-vdW": -2.34, "RPBE": 0.15}}, "rise_of_the_top_from_the_clean_face_eV": {"rev-vdW-DF2": 0.46, "r²SCAN+rVV10": 0.47, "optB88-vdW": 0.26, "RPBE": 0.98, "range": "0.72 eV, 133% of their mean size (0.21 eV without RPBE)", "signs": "agree"}, "rates": {"about": "By transition-state theory, at kT/h over the highest in free energy of the top and the two sides, with no tunnelling, diffusion or count of equivalent paths. Where two fragments meet, a constant is per site, and is to be multiplied by both coverages. The adsorbate's atoms vibrate harmonically on a rigid slab, with imaginary modes and those under 50 cm⁻¹ raised to that, which understates the entropy of what is loosely bound. They leave out the layer's own vibrations and the entropy of its arrangements. The products apart have no energy here, so no rise to them is counted.", "°C": [200, 300, 400], "forward": {"rev-vdW-DF2_zero_point_change_to_the_top_eV": -0.18, "rev-vdW-DF2_prefactor_over_the_top_at_300_°C_per_s": "3.2e+12", "log10_rate_constant_per_s": {"rev-vdW-DF2": [8.3, 9.1, 9.7], "r²SCAN+rVV10": [8.5, 9.3, 9.8], "optB88-vdW": [7.2, 8.2, 8.9], "RPBE": [4.4, 5.8, 6.9], "range": [4.1, 3.5, 2.9], "range_without_RPBE": [1.3, 1.1, 0.9]}}, "from_the_gas": {"about": "Of an ideal gas that is trapped at every collision, and then either leaves or takes this step, on 15 sites a nm². It assumes a free way to where the path begins, which may be a ready hole in the layer, so the real chance may be orders of magnitude lower.", "collisions_per_site_and_s_at_10_Pa": [5100.0, 4600.0, 4300.0], "log10_chance_per_collision_if_the_way_in_is_free": {"rev-vdW-DF2": [0.0, 0.0, 0.0], "r²SCAN+rVV10": [0.0, 0.0, 0.0], "optB88-vdW": [0.0, 0.0, 0.0], "RPBE": [-17.5, -15.7, -14.3], "range": [17.5, 15.7, 14.3], "range_without_RPBE": [0.0, 0.0, 0.0]}}}, "in_rev-vdW-DF2": {"apart": {"Ru(C2H5)Cp(CO)2*": "Ru to 3 Ru; C to 3 Ru (×2); O to 1 Ru (×2)"}, "along_the_path": {"before": {"eV_against_the_top_on_the_structures_mesh": -0.37, "parting_C17–H18_Å": 1.1, "bonded": "Ru to 3 Ru; C to 3 Ru (×2); O to 1 Ru (×2)"}, "top": {"eV_against_the_top_on_the_structures_mesh": 0.0, "parting_C17–H18_Å": 1.46, "bonded": "Ru to 3 Ru; C to 1 Ru; H to 1 Ru; C to 3 Ru (×2); O to 1 Ru (×2)"}, "after": {"eV_against_the_top_on_the_structures_mesh": -0.8, "parting_C17–H18_Å": 2.56, "bonded": "Ru to 3 Ru; C to 1 Ru; H to 3 Ru; C to 3 Ru (×2); O to 1 Ru (×2)"}}, "at_the_top": {"bonds_to_the_slab_Å": {"Ru1–Ru(s)": [2.77, 2.8, 2.81], "C17–Ru(s)": [2.1], "H18–Ru(s)": [1.68], "C19–Ru(s)": [2.17, 2.18, 2.25], "O20–Ru(s)": [2.15], "C21–Ru(s)": [2.14, 2.26, 2.3], "O22–Ru(s)": [2.17]}, "own_bonds_Å": {"Ru1–C2": 2.21, "C2–C5": 1.52, "Ru1–C9": 2.31, "Ru1–C11": 2.24, "C9–C11": 1.42, "Ru1–C13": 2.25, "C11–C13": 1.44, "Ru1–C15": 2.32, "C13–C15": 1.42, "Ru1–C17": 2.36, "C9–C17": 1.46, "C15–C17": 1.46, "Ru1–C19": 1.99, "C19–O20": 1.26, "Ru1–C21": 1.97, "C21–O22": 1.26}, "bader_charge_e": -1.29, "bader_charges_e": {"Ru1": 0.7, "C2": -0.11, "C5": 0.03, "C9": -0.11, "C11": -0.11, "C13": -0.11, "C15": -0.1, "C17": -0.21, "C19": 0.34, "O20": -1.07, "C21": 0.37, "O22": -1.07}, "work_function_eV": {"the_layer_alone": 3.94, "with_it": 3.78}, "wavenumbers_cm-1": "705i 61 79 88 105 114 130 158 175 193 196 247 265 275 281 301 316 330 346 362 376 398 415 439 482 494 567 581 599 664 783 786 813 821 849 871 931 948 978 1009 1027 1041 1093 1146 1148 1231 1261 1329 1336 1357 1371 1385 1392 1409 1415 1428 1756 2892 2936 2952 2972 3008 3111 3135 3147 3155", "to_the_nearest_spectators_Å": ["H10–H(l) 1.89", "H16–H(l) 2.13", "O20–H(l) 2.31"], "structure_Å": "Ru1 0.00 0.00 2.33; C2 1.46 0.78 3.79; H3 0.84 1.39 4.46; H4 1.78 -0.12 4.33; C5 2.67 1.58 3.36; H6 3.34 1.01 2.70; H7 3.27 1.86 4.26; H8 2.41 2.52 2.84; C9 -1.08 -1.95 2.93; H10 -0.65 -2.91 2.68; C11 -0.74 -1.19 4.08; H12 -0.06 -1.50 4.87; C13 -1.48 0.05 4.03; H14 -1.46 0.84 4.77; C15 -2.26 0.02 2.85; H16 -2.93 0.82 2.53; C17 -2.02 -1.20 2.10; H18 -3.21 -1.88 1.60; C19 1.64 -0.82 1.54; O20 2.63 -1.40 2.06; C21 0.11 1.82 1.58; O22 0.05 2.97 2.10; Ru(s) 0.16 -1.56 0.01; Ru(s) -1.23 0.83 -0.01; Ru(s) 1.53 0.84 0.12; Ru(s) -2.55 -1.52 0.10; Ru(s) 2.91 -1.55 -0.06; Ru(s) 0.15 3.21 -0.05; H(l) -1.65 -4.29 1.85; H(l) -4.80 1.82 2.36; H(l) 1.72 -3.26 3.06"}}, "notes": ["In RPBE the reactant lies above the free molecule at this structure, so barriers and rates from that state mean little there."], "doubts": ["The barrier to getting through the layer from the gas has no estimate here, and may be what limits this step."], "run_times": ["a search for a fragment's layers with the learned potential PET-MAD (226 atoms): 10,704 s on 16 vCPUs (Intel Xeon).", "anneals by molecular dynamics, and relaxations with a learned potential, and not DFT (135 atoms): 121 s on one shared H100.", "relaxations with a learned potential, and not DFT (135 atoms): 3 s on one shared H100.", "rev-vdW-DF2 relaxation of a slab in our DFT code, 4 runs (135 atoms): 210 to 1,874 s each on 16 vCPUs (AMD EPYC, Intel Xeon).", "rev-vdW-DF2 single point on a slab in our DFT code, with a search for lower electronic states, 3 runs (135 to 157 atoms): 62 to 3,025 s each on 16 vCPUs (AMD EPYC, Intel Xeon).", "a search for a fragment's poses with the learned potential PET-MAD (122 atoms): 853 s on 16 vCPUs (AMD EPYC).", "a search for a step's saddles with the learned potential PET-MAD, 2 runs (122 to 157 atoms): 487 to 1,848 s each on 16 vCPUs (AMD EPYC).", "a search for a fragment's poses among spectators with the learned potential PET-MAD (157 atoms): 1,832 s on 16 vCPUs (AMD EPYC).", "rev-vdW-DF2 search for a saddle and its ends in our DFT code, with the learned potential PET-MAD choosing the steps (157 atoms): 3,403 s on 16 vCPUs (AMD EPYC).", "r²SCAN+rVV10 single point on a slab in our DFT code, with a search for lower electronic states, 2 runs (135 to 157 atoms): 561 to 1,338 s each on 16 vCPUs (AMD EPYC, Intel Xeon).", "optB88-vdW single point on a slab in our DFT code, with a search for lower electronic states, 2 runs (135 to 157 atoms): 190 to 274 s each on 16 vCPUs (Intel Xeon).", "RPBE single point on a slab in our DFT code, with a search for lower electronic states, 2 runs (135 to 157 atoms): 105 to 140 s each on 16 vCPUs (AMD EPYC, Intel Xeon).", "rev-vdW-DF2 force constants of an adsorbate by finite differences in our DFT code, 4 runs (157 atoms): 2,365 to 5,251 s each on 16 vCPUs (Intel Xeon)."]}